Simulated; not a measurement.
{"formula": "Rb2CdGeBr6", "space_group": "R-3", "property": "relaxed structure and formation energy", "method": {"name": "r²SCAN+rVV10", "program": "dft"}, "notes": ["A learned potential took the relaxation's first steps, and DFT finished it. No distortion of lower symmetry was looked for, except any that an order of spins or orbitals brings, so the crystal may be unstable against one.", "The hull is built from a list of measured and predicted phases of these elements, in the same method. Most of those were relaxed by a learned potential and then loosely by DFT, which in a few left the potential's cell as it was.", "The formation energy is relative to bcc Rb, hcp Cd, diamond Ge and solid Br₂.", "Our list of phases has no other structure of this formula, so none was compared.", "The gap of a halide in r²SCAN+rVV10 is typically 25 to 35% too narrow, by our tests."], "structure": {"cell": {"a": 7.77, "c": 18.488}, "sites": [["Rb", "6c", 0, 0, 0.2502], ["Cd", "3a", 0, 0, 0], ["Ge", "3b", 0, 0, 0.5], ["Br", "18f", -0.0005, 0.443, 0.25]], "relaxed_in": "r²SCAN+rVV10", "before_relaxation": {"source": "a calculated one from the Alexandria database", "space_group": "R-3", "cell": {"a": 7.904, "c": 18.965}, "sites": [["Rb", "6c", 0, 0, 0.2506], ["Cd", "3a", 0, 0, 0], ["Ge", "3b", 0, 0, 0.5], ["Br", "18f", 0.0002, 0.4441, 0.2499]]}}, "values": {"formation_energy_eV_per_atom": -1.291, "energy_above_hull_meV_per_atom": 35, "cohesive_energy_eV_per_atom": 2.89, "band_gap_eV": 1.75, "gap_is_direct": false, "least_direct_gap_eV": 2.47, "density_g_per_cm3": 4.31, "volume_Å3_per_atom": 32.22, "magnetic_order": "none", "dimensions_of_bonding": 3, "is_polar": false, "nearest_neighbours_Å": {"Cd–Br": 2.75, "Ge–Br": 2.76, "Rb–Br": 3.44}, "neighbours": {"Rb": "9 Br (3 at 3.44 and 6 at 3.84 Å) [3 more Br at 4.33 Å]", "Cd": "6 Br at 2.75 Å [CdBr₆ octahedron]", "Ge": "6 Br at 2.76 Å [GeBr₆ octahedron]", "Br": "1 Cd at 2.75 Å, 1 Ge at 2.76 Å (Cd–Br–Ge 162°) and 3 Rb (1 at 3.44 and 2 at 3.84 Å)"}, "lowest_mixture_of_other_formulas": [{"formula": "RbCdBr3", "space_group": "Pnma", "share_of_atoms": 0.5, "formation_energy_eV_per_atom": -1.463, "structure_is_from": "the Materials Project"}, {"formula": "RbGeBr3", "space_group": "P2_12_12_1", "share_of_atoms": 0.5, "formation_energy_eV_per_atom": -1.19, "structure_is_by_analogy": true}], "energy_above_that_mixture_meV_per_atom": 35}, "notes_on_the_results": {"notes": ["Through its 6 Br, Cd shares corners with 6 Ge. Through its 6 Br, Ge shares corners with 6 Cd. That count leaves out Rb.", "The RbGeBr₃ in the mixture lies 4 meV per atom below a measured form, which is in space group Pna2_1 (COD 1541040).", "No moments survive from a start with parallel spins.", "The band gap is indirect, from the zone-boundary point k = (0, 0.5, 1) to the zone-boundary point k = (0.5, 0, 0.5). The least direct gap lies at the zone-boundary point k = (0, 0, 1.5). Here k is in the reciprocal axes of the conventional cell."], "on_the_method": {"known_error": "On compounds with a large volume per atom in our tests, it missed measured formation enthalpies by 0.06 eV per atom and volumes by 1.7% on average. Its competing phases and elements may have used any of our builds. Put on one zero, their energies agreed within 0.13 meV per atom in nine of ten, but about one magnetic run in fifty ended in another state."}}, "run_times": {"relaxation_and_ground_state": ["The learned potential PET-MAD, first guess at the structure, which DFT may not use (10 atoms): 14 s on 4 vCPUs (AMD EPYC).", "r²SCAN+rVV10 single point, 2 runs (10 atoms): 12 s (5×5×5 k-mesh) and 17 s (3×3×3 k-mesh, spin-polarised) on 4 vCPUs (Intel Xeon).", "r²SCAN+rVV10 relaxation (10 atoms, 3×3×3 k-mesh, 5 steps): 15 s on 4 vCPUs (Intel Xeon).", "r²SCAN+rVV10 single point with band energies, 2 runs (10 atoms, 3×3×3 k-mesh, bands at 48 k-points): 7 to 10 s each on 16 vCPUs (Intel Xeon).", "Together these used 8.4 vCPU-minutes."]}}